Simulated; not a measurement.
{"formula": "In7GaO12", "space_group": "C2/c", "property": "point defect", "of": {"defect": "Cl on O's site", "site": ["O", "8f", 0.1269, 0.3665, 0.0392]}, "method": {"name": "HSE06 supercell at one k-point, with the atoms held where r²SCAN left them after a search in PBEsol, and corrected for its size", "program": "VASP 6.6.1, with our DFT code for the band gap and the permittivities, and pydefect 0.10.1 for the correction", "known_error": "Twenty donors' levels were 0.13 eV from measured ones on average, but the eight deeper than 0.1 eV were 0.3 off and the worst 1.2."}, "notes": ["Charges from +1 to −1 were calculated, in a supercell of 80 atoms whose images lie 10.0 Å apart. There, at one mean-value k-point, away from Γ, VASP relaxed ten defect structures with PBEsol, and then, with r²SCAN, the best at each charge that the defect held. A relaxation stops, often at its first step in the second functional, once it is predicted to gain under 4 meV more in the first or 8 meV in the second, and that gain is counted. One that runs out of steps may have up to 50 meV left. The size correction (after Kumagai and Oba) uses a static permittivity of 10.8 to 11.0 by axis. Of three sites it is on the one that is lowest at a charge of +1, by 0.19 and 0.31 eV in PBEsol. Its other charges were started only there, and on another site its levels may differ. Of the six sites that O has, only three were calculated.", "Only the nearest neighbours are listed, so longer bonds may be left out.", "The remaining notes are on the crystal's structure and ground state.", "The gap of an oxide of Zn, Cd, In or tetravalent Sn in r²SCAN is often half the real one."], "caution": "Some of these results are doubtful; see the notes after them.", "values": {"host_band_gap_eV": 2.66, "stable_charges": [1, 0], "transition_levels": [{"charges": "+1/0", "above_valence_band_eV": 2.63, "below_conduction_band_eV": 0.02, "kind": "shallow donor"}]}, "structure": {"cell": {"a": 14.171, "b": 10.045, "c": 10.043, "beta": 134.84}, "sites": [["In", "4a", 0, 0, 0], ["In", "4e", 0, 0.2204, 0.25], ["In", "4e", 0, 0.7093, 0.25], ["In", "8f", 0.2148, 0.2512, 0.7178], ["In", "8f", 0.2446, 0.4973, 0.5299], ["Ga", "4b", 0, 0.5, 0], ["O", "8f", 0.0841, 0.3729, 0.4545], ["O", "8f", 0.098, 0.1341, 0.7419], ["O", "8f", 0.1269, 0.3665, 0.0392], ["O", "8f", 0.1336, 0.4155, 0.7617], ["O", "8f", 0.1346, 0.1396, 0.2293], ["O", "8f", 0.1398, 0.0983, 0.5065]], "relaxed_in": "r²SCAN", "starting_structure": "an ordered model of a disordered alloy, made by putting other elements into a structure from the Materials Project or the Crystallography Open Database and relaxing it with the learned potential PET-OMat"}, "ground_state": {"method": "r²SCAN", "program": "our DFT code", "energy_above_hull_meV_per_atom": 19, "magnetic_order": "none"}, "notes_on_the_results": {"notes": ["VASP then ran HSE06 on two of the defect's structures and on the perfect cell, with the atoms held. Those are the states that were stable in r²SCAN or might become so, and the hybrid hasn't tested any other charge. The valence-band top is the perfect cell's highest level, moved by r²SCAN's step from its k-point to the true top, and the gap of 2.7 eV is HSE06's by our DFT code.", "As the Fermi level rises through the gap, the defect's charge goes from +1 to 0. (+1/0) is shallow: no deeper state of its electron was found, and a hydrogen-like model with a calculated band mass of 0.21 free-electron masses binds it by roughly 0.024 eV. No negative state was found to be stable in the gap.", "Counting from the valence-band top, the study from r²SCAN's energies, in the same gap, has (+1/0) shallow, about 0.024 eV from the conduction-band bottom by a hydrogen-like model.", "At a charge of +1, it has 1 Ga at 2.39 Å, 3 In at 2.41 to 2.59 Å and 4 O at 2.71 to 2.91 Å, where O had 1 Ga at 2.05 Å, 3 In at 2.16 to 2.21 Å and 3 O at 2.69 to 2.82 Å, and lies 0.3 Å off the site.", "In HSE06 some of the charge is in a band at a charge of 0, so that state is left out.", "At a charge of −1 the extra electrons spread widely from each of the search's usual starting structures that settled in PBEsol, whose conduction band lies too low. So four distorted starting structures were relaxed again at a k-point where that band lies 1.59 eV higher. None gave a settled structure with those electrons localised in the gap. A DX centre isn't ruled out.", "These further numbers aren't settled. A state at a charge of 0 isn't counted, since some of the charge is in a band. If it is counted, then by HSE06's own states, at +1 and 0, (+1/0) lies 0.69 eV inside the conduction band. The energy of so spread an electron depends on the cell. At its one k-point, the perfect crystal's lowest empty level lies 0.95 eV above the conduction-band bottom, and the electron gains up to 0.13 eV by exchange with itself.", "A shallow level's depth isn't the hybrid's own, since the model takes its mass and permittivity from the study in r²SCAN. HSE06 often makes so wide a gap too narrow, by a few tenths of an eV or, in the widest, by over 2 eV, so levels may lie further from one edge or both than is given, and one just inside the true gap may be missed."]}, "run_times": {"this_property": ["Our DFT code, r²SCAN single point (40 atoms, 24 k-points): 13 s on 4 vCPUs (AMD EPYC).", "Our DFT code, HSE06 single point with band energies (40 atoms, 3×3×3 k-mesh, bands at 3 k-points): 5.2 min on 32 vCPUs (AMD EPYC).", "Our DFT code, r²SCAN single point with band energies (40 atoms, 32 k-points, bands at 4 k-points): 14 s on 16 vCPUs (AMD EPYC).", "Our DFT code, r²SCAN DFPT Γ-point phonons, permittivity and Born charges with their ground state (40 atoms, 3×3×3 k-mesh, further k-points of its own for the field's response): 6.8 min on 16 vCPUs (AMD EPYC).", "pydefect, finite-size charge corrections, 10 runs: 2 to 3 s each on 4 vCPUs (AMD EPYC), summing to 22 s.", "Its runs, timed or not, include those on the perfect crystal, and the semilocal search for the defect's structures."]}}